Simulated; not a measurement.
{"material": "amorphous Si₂₅Te₄₀Se₃₅", "nominal_atomic_percent": {"Se": 35.0, "Si": 25.0, "Te": 40.0}, "how_its_cells_were_made": "A learned potential (a NEP) cooled 6 melts of about 100 atoms (starting temperature 1200 K) at 0.7 K/ps, under 0.3 GPa, and another, PET-MAD, annealed them. VASP, in r²SCAN+rVV10 without spin, then relaxed each glass's atoms and volume at 0 K. The melts were cooled under a load, which was chosen to bring six trial glasses near their measured densities. So fast a quench leaves more disorder than a real glass has, and the composition may really crystallise or unmix.", "cell": "Number 4 of 6. One cell's values scatter about the glass's.", "atoms_in_the_cell": {"Se": 35, "Si": 25, "Te": 40}, "structure": {"method": "A learned potential's quench, last relaxed in r²SCAN+rVV10 by our DFT code.", "cubic_cell_side_angstrom": 15.136, "positions_angstrom": {"Se": [[2.27, 10.55, 15.04], [7.82, 12.11, 14.95], [0.57, 1.98, 13.3], [1.79, 14.05, 0.67], [11.22, 11.48, 10.19], [4.89, 11.92, 1.75], [14.07, 9.0, 6.47], [3.89, 0.31, 3.55], [4.82, 1.23, 0.29], [7.35, 14.51, 2.32], [0.95, 1.84, 9.62], [4.36, 13.43, 13.38], [8.55, 0.57, 14.03], [13.04, 11.07, 3.78], [11.1, 12.37, 6.26], [1.95, 5.09, 11.53], [7.67, 4.5, 6.94], [13.05, 9.86, 12.96], [3.96, 2.28, 11.76], [1.26, 2.25, 1.73], [9.35, 9.56, 12.71], [10.92, 15.04, 1.69], [14.09, 8.58, 1.12], [5.77, 9.97, 12.46], [5.61, 5.77, 12.26], [6.66, 2.85, 3.35], [8.05, 12.98, 11.58], [11.23, 13.0, 13.57], [2.25, 10.75, 11.76], [4.23, 9.1, 9.04], [11.32, 6.65, 14.39], [10.11, 0.93, 5.38], [3.37, 4.45, 14.86], [10.81, 9.85, 0.9], [4.66, 5.24, 8.64]], "Si": [[1.75, 2.81, 11.54], [12.32, 8.69, 14.8], [2.94, 0.7, 1.48], [1.31, 3.43, 14.89], [11.13, 10.99, 12.42], [7.68, 11.13, 12.89], [3.85, 4.41, 12.62], [13.83, 9.47, 8.69], [12.49, 3.34, 10.28], [11.33, 1.27, 3.5], [5.54, 10.92, 8.46], [3.41, 12.5, 0.1], [8.83, 0.67, 1.17], [3.37, 10.2, 1.9], [12.41, 9.32, 2.47], [9.0, 13.51, 13.59], [13.72, 6.75, 6.65], [2.22, 10.11, 9.56], [11.27, 14.6, 6.72], [8.46, 2.92, 1.87], [5.72, 0.99, 2.38], [4.33, 11.69, 11.92], [6.02, 3.47, 8.14], [6.41, 6.31, 7.63], [12.88, 5.09, 13.71]], "Te": [[0.52, 8.24, 9.98], [7.04, 2.18, 10.05], [10.22, 0.03, 8.93], [13.53, 5.38, 11.27], [1.8, 10.57, 3.86], [14.76, 5.25, 0.26], [13.49, 5.8, 4.33], [11.4, 6.38, 7.71], [7.77, 4.53, 0.08], [7.87, 14.02, 8.0], [2.92, 4.46, 4.59], [7.37, 10.8, 4.75], [14.1, 11.93, 9.1], [5.79, 7.56, 5.51], [11.48, 8.93, 9.5], [11.88, 3.65, 7.87], [1.46, 11.73, 7.83], [0.55, 3.66, 5.74], [13.75, 1.12, 10.4], [6.96, 0.67, 6.1], [2.01, 6.97, 3.91], [4.54, 7.97, 2.01], [3.18, 8.16, 6.12], [10.53, 2.53, 11.68], [5.25, 11.98, 6.17], [9.4, 12.51, 4.3], [11.34, 7.56, 3.92], [13.63, 0.4, 6.7], [7.72, 4.25, 11.73], [7.06, 8.75, 0.98], [7.92, 10.12, 8.57], [13.72, 0.61, 3.94], [4.6, 1.72, 7.04], [15.01, 12.14, 2.6], [8.27, 6.57, 1.99], [4.85, 12.93, 9.8], [7.63, 7.57, 9.51], [0.5, 5.56, 7.8], [10.63, 3.66, 2.94], [11.81, 2.85, 14.1]]}}, "density": {"method": "The volume that VASP's r²SCAN+rVV10 gave after the learned potential's quench.", "known_error": "It was about 4% under the measured density in 32 chalcogenide glasses and films.", "g_per_cm3": 4.1}, "thermal_conductivity": {"method": "Calculated by the harmonic theory of Allen and Feldman, in r²SCAN+rVV10 without spin, by our plane-wave PAW DFT code. That relaxed the cell's atoms again at its volume, to 0.003 eV/Å, and found its force constants by perturbation theory, at 300 eV and Γ. They were interpolated to 4×4×4 wavevectors, with the long-ranged forces of the Born charges. A mode's diffusivity sums its couplings to the others by the heat flux, and we gave that sum's delta function a Gaussian's standard deviation of 0.38 meV, which is four spacings of the lower half of the modes. The modes have Bose–Einstein statistics, and the structure is frozen at every temperature. Anharmonicity, the long free paths of sound waves, any electrons' heat and a film's interfaces are left out.", "known_error": "It usually reads low, and it failed its check on changes. For about 35 chalcogenide glasses and films at room temperature, it gave a median of about 0.75 of the measured value, and 0.6 to 1.15 for eight in ten. Most bulk selenides read about 0.7, as did Ge₂Sb₂Te₅, the best-measured film, while one laboratory's films and two Te-rich glasses mostly read high. It followed the changes among bulk Ge–Ga–Se glasses, but among like tellurides it did worse than assuming none. Other temperatures are unchecked, and many such glasses soften or crystallise below 600 K.", "at_300_k_w_per_m_k": 0.107, "along_x_y_and_z_at_300_k_w_per_m_k": [0.121, 0.0875, 0.111], "by_temperature_w_per_m_k": {"100 K": 0.094, "150 K": 0.1, "200 K": 0.103, "250 K": 0.105, "300 K": 0.107, "400 K": 0.108, "500 K": 0.109, "600 K": 0.109}}, "dielectric_response": {"method": "Perturbation theory in r²SCAN+rVV10 by our DFT code, on one shifted k-point, with the ions' part from the harmonic modes at Γ. One soft mode can dominate that part in a cell.", "known_error": "These weren't checked against measurements, and defect levels in a quenched cell's gap can inflate them. In 99 chalcogenide cells the electronic constant was a median 6% above that of a method in VASP, and the static one 9%.", "electronic_dielectric_constant": 6.78, "static_dielectric_constant": 8.87, "mean_born_charges_e": {"Se": -1.3, "Si": 2.2, "Te": -0.24}}, "run_times": ["r²SCAN+rVV10 relaxation, perturbation theory with a field and Allen–Feldman sums in our DFT code (100 atoms): 1,062 s on 16 vCPUs (AMD EPYC)."]}